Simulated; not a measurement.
{"formula": "MnRhSnO6", "space_group": "P4_2nm", "property": "electric field gradients and quadrupole couplings", "method": {"name": "r²SCAN+U (U = 1.7 eV on Mn)", "program": "dft", "known_error": "In our tests on 74 crystals, none a known magnet or with a U, 83 quadrupole couplings lay typically 10% from the measured ones, but small ones can be far off, and in four salts with nearly degenerate d orbitals Fe's Mössbauer splittings were mostly 1.6 to 3 times too large."}, "notes": ["The gradients are for atoms at rest. Vzz is the tensor's principal value of largest size. A coupling is the size of eQVzz/h, for the isotope's tabulated quadrupole moment Q (Stone, IAEA, INDC(NDS)-0833, 2021). A site's number counts its element's sites in the structure's order.", "Spin–orbit coupling is left out, which can move the gradients at and beside Sn. In our tests it moved some heavy elements' by next to nothing, and Bi's in Bi₂Se₃ by over half.", "The gradients are those of the magnetic state, whose order, uneven filling of the orbitals or slight distortion can give a site a gradient or an asymmetry that the structure's symmetry forbids. Where it makes a site's atoms differ, the largest is given. An NQR line leaves out the hyperfine field of that order, which would split it.", "The remaining notes are on the crystal's structure and ground state.", "The magnetic orders were compared without spin–orbit coupling, which is strong on Rh, and can change which is lowest.", "r²SCAN+U can choose the wrong magnetic order, or give one to a crystal that really has none."], "caution": "Some of these results are doubtful; see the notes after them.", "values": {"sites": {"Mn": {"Vzz_1e21_V_per_m2": 1.84, "asymmetry": 0.84, "Vzz_axis": "at right angles to c", "isotope": "55Mn", "quadrupole_coupling_size_MHz": 14.7, "highest_NQR_line_MHz": 3.99}, "Rh": {"Vzz_1e21_V_per_m2": -14.7, "asymmetry": 0.34}, "Sn": {"Vzz_1e21_V_per_m2": 6.04, "asymmetry": 0.48}, "O1": {"Vzz_1e21_V_per_m2": -11.3, "asymmetry": 0.12, "isotope": "17O", "quadrupole_coupling_size_MHz": 7.01, "highest_NQR_line_MHz": 2.1}, "O2": {"Vzz_1e21_V_per_m2": -9.15, "asymmetry": 0.56, "isotope": "17O", "quadrupole_coupling_size_MHz": 5.67, "highest_NQR_line_MHz": 1.61}, "O3": {"Vzz_1e21_V_per_m2": -12.1, "asymmetry": 0.43, "isotope": "17O", "quadrupole_coupling_size_MHz": 7.48, "highest_NQR_line_MHz": 2.17}}}, "structure": {"cell": {"a": 4.55, "c": 9.236}, "sites": [["Mn", "2a", 0, 0, 0], ["Rh", "2a", 0, 0, 0.3339], ["Sn", "2a", 0, 0, 0.6655], ["O", "4c", 0.1846, 0.1846, 0.1598], ["O", "4c", 0.1963, 0.1963, 0.8403], ["O", "4c", 0.2034, 0.2034, 0.4967]], "relaxed_in": "r²SCAN+U (U = 1.7 eV on Mn)", "starting_structure": "a calculated one from the Alexandria database"}, "ground_state": {"method": "r²SCAN+U", "program": "dft", "energy_above_hull_meV_per_atom": 80, "magnetic_order": "ferrimagnetic"}, "notes_on_the_results": {"notes": ["By Löwdin's projections, Mn's d orbitals hold 4.92 electrons, and dxy + dx²−y² − (dxz + dyz)/2 − dz² is −0.01, with z along the axis of Vzz. These counts move charge from anions to cations, so they compare only between sites with like neighbours, and to about 0.03 electron. A positive imbalance makes Vzz more positive, but uneven p orbitals, which aren't counted, often outweigh it.", "Where the asymmetry is near 1, Vzz's sign and axis say little.", "The remaining notes are on the crystal's structure and ground state.", "The electrons with a U may settle in several states, and this is the lowest that a search found in this cell.", "The crystal has moments on Rh, which has no U, and in our tests on such compounds so narrow a gap in r²SCAN+U was typically a seventh of HSE06's."]}, "run_times": {"this_property": ["r²SCAN+U single point with electric field gradients (18 atoms, 200 k-points, spin-polarised): 1.9 min on 4 vCPUs (AMD EPYC).", "r²SCAN+U single point (18 atoms, 200 k-points, spin-polarised): 2.0 min on 4 vCPUs (AMD EPYC).", "Together these used 16 vCPU-minutes."]}}